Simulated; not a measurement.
{"subject": "A step of wet etching: the Si–O bond of Si(OH)F₂–OSiH₃, attacked in water by acetic acid, with 3 further water molecules", "context": "The cluster is a free molecule that stands for one site of SiO₂, with no lattice to hold it. The etchant is met in etchants and developers with acetic acid. Clusters and etchants are crossed systematically, so this needn't be a workable etch, and one step's rate isn't a film's etch rate.", "cluster_smiles": "O[Si:1](F)(F)[O:2][SiH3]", "etchant_smiles": "[OH:3]C(C)=O", "numbered_atoms": "1 is the centre, 2 leaves it, and 3 or an atom like it attacks. Protons on N, O, S and halogens are free to move, so the names are of the starting forms.", "total_charge": 0, "method": {"search": "A learned potential (OrbMol-v2), with a correction for the solvent that we fitted to DFT, searched at random for the complexes, intermediates and saddles, with protons passing directly or by way of the other molecules. It kept only paths on which the named etchant breaks the named bond, though a water may bind the centre too, and which leave the cluster's other bonds whole. So an attack by another of the molecules, on another bond or on a capping group may be faster. Most of that search ran on a quicker network that we taught to copy the potential, which then refined the lowest. All structures are closed shells, so no path by way of radicals, or of the solid's own electrons and holes, was searched.", "structures_and_vibrations": "B3LYP-D4 in PySCF, in a C-PCM continuum of water with SMD's radii (but at least 2 Å for metals), then converged the lowest candidates, followed each saddle downhill to both its ends by relaxations in short steps, and gave the vibrations, by differences of its forces. Its basis is def2-SVP on H to F, and def2-TZVP on heavier atoms without the main groups' f functions, with diffuse functions on N, chalcogens and halogens. Every structure, vibration and energy here is from DFT or beyond. ", "energies": "Final energies are single points by PySCF, in the def2-TZVPD basis with density fitting, in SMD's continuum of water at 25 °C, with SMD18's radii for Br and I and at least 2 Å for each metal. Elements past Kr have def2's scalar-relativistic core potentials, and there is no other relativity, no spin–orbit coupling and no counterpoise correction. The second continuum is C-PCM, with 1.2 times the van der Waals radii (1.32 Å for H, and at least 2.4 Å for metals) and no surface tensions. The values in a vacuum are on the same structures. There most ions with two or more negative charges don't bind their last electrons, which only the basis holds in. CCSD(T) is a composite estimate of its basis limit in a vacuum, with ωB97M-V's solvation energy added: Hartree–Fock in quadruple zeta, MP2's correlation extrapolated from triple and quadruple zeta (both by PySCF), and Psi4's DLPNO-CCSD(T) less its local MP2 in triple zeta, with its normal cut-offs, but for a tight one on pairs and looser ones on triples. The bases are jun-cc-pV(n+d)Z for H, B to F and Al to Cl, cc-pwCVnZ for the d block, and aug-cc-pwCVnZ less its highest diffuse shell for the heavier p block, with core potentials from Cu on. The d block's outer cores and the heavier p block's d shells are correlated, and other cores are frozen. On 14 small reactions of ours, the local approximation was 0.014 eV (0.6% of their mean size) from canonical CCSD(T) on average, and at most 0.04 eV (3%), and bound every complex a little too weakly.", "charges_and_bond_orders": "Charges, Wiberg's bond orders (both in intrinsic atomic orbitals) and frontier levels are ωB97M-V's in SMD. Atoms are numbered by their lines in that point's own structure, and angles are in degrees.", "free_energies": "A free energy adds to each method's energy the zero-point and thermal terms of a rigid rotor and harmonic oscillator, with Grimme's free-rotor entropy for soft modes, at 1 mol/L. Each state is the lowest arrangement that was found for it, with no symmetry number or entropy of conformers, so values are for one bond. Changes of conformer and of hydrogen bonds, the moves of protons away from an intermediate's centre or within the reactants' and products' complexes, and a metal's uptake of water are all taken to be fast.", "barriers_and_rates": "The barrier is the largest rise in free energy along the path, from the separate reactants, their complex, or any intermediate that is reached before that rise's top. B3LYP-D4, with estimated thermal terms, judges which minima off the path are so reached. But where such a minimum seemed deep enough to raise the barrier, and its way in lay within about 30 kJ/mol of that top, ωB97M-V at 25 °C settles it for all methods. Every method's barrier is along the path that is lowest by ωB97M-V, which needn't be its own lowest. Rates are Eyring's, with no tunnelling or recrossing. The continuum is that of pure water at 25 °C at every temperature, which is a rough stand-in for a hot or concentrated bath, and its own entropy is counted in the energy. Bringing molecules together costs a gas's entropy here, so a barrier from the separate reactants probably grows too fast with temperature, by roughly 15 kJ/mol in 100 K, and these rates give no reliable activation energy."}, "known_errors": "These calculations missed their check against measurements, in every method. On 31 measured rates of molecules in water, ωB97M-V's barriers are 13 kJ/mol (17%) off on average, which is over a hundredfold in rate. It orders 49 of 53 clearly different pairs of molecules' rates rightly, but its differences are about as far off as the measured ones are large. Against 19 etch rates of Si, Ge and their compounds, each taken as one site's barrier, it's 27 kJ/mol (30%) off, and orders only 16 of 21 clear pairs rightly, so it doesn't predict selectivities. Its 22 activation energies are 30 kJ/mol (51%) too low on average. No molecule tested an oxidation, fluoride's attack on Si, or any bond of Si or Ge but Si–O, and nothing tested HfO₂, ZrO₂, a low-k film or any III–V compound but AlN. For Si–O bonds, ωB97M-V's barriers are 13 kJ/mol (19%) too high on average for four methylsiloxanes with H₃O⁺ and OH⁻, but 30 (30%) too low against six etch rates of silica. In our own tests, three new searches in place of the one, with an earlier and less thorough way of following them up, moved 102 barriers by 4 kJ/mol (6%) on average, 13 of them by over 10, and by at most 26. Converging and vibrating the structures again in a triple-zeta basis on every atom moved 21 smaller cases' barriers by 1.2 kJ/mol (1.4%) on average, and by at most 4. The forces leave out the grid's response. Adding it, on a finer grid, moved 34 structures' free energies by 0.3 kJ/mol on average (0.4% of a typical barrier), and by at most 3.", "separate_reactants": {"about": "The zero of every level is the cluster alone at 1 mol/L, and the etchant together with its waters at 1 mol/L, each in the continuum.", "cluster": {"centre": "Si2", "centre's_charge": 2.09, "centre's_neighbours": [{"atoms": "Si2–O5", "group": "O(Si), which leaves", "length_ang": 1.585, "bond_order": 0.78, "charge": -1.02, "hydrogen_bonds_accepted": 0}, {"atoms": "Si2–O1", "group": "OH", "length_ang": 1.609, "bond_order": 0.79, "charge": -0.91, "hydrogen_bonds_accepted": 0, "angle_from_the_leaving_atom": 111}, {"atoms": "Si2–F3", "group": "F", "length_ang": 1.598, "bond_order": 0.64, "charge": -0.58, "hydrogen_bonds_accepted": 0, "angle_from_the_leaving_atom": 110}, {"atoms": "Si2–F4", "group": "F", "length_ang": 1.598, "bond_order": 0.64, "charge": -0.58, "hydrogen_bonds_accepted": 0, "angle_from_the_leaving_atom": 110}], "highest_filled_eV": -11.554, "lowest_empty_eV": 0.622, "imaginary_modes_counted_as_real_per_cm": ["61i"]}, "etchant_with_its_waters": {"molecules": "C₂H₄O₂ + 3 H₂O", "highest_filled_eV": -10.681}}, "mechanism": "associative: the centre takes a new group, and the bond breaks afterwards", "lowest_path_found": [{"point": "the reactants' complex", "molecules": "Si₂H₄O₂F₂ + C₂H₄O₂ + 3 H₂O", "free_energy_at_25_C_kJ_per_mol": {"ωB97M-V": 13.4, "PBE0-D3(BJ)": 12.3, "r²SCAN-D4": 8.0, "LC-ωPBE-D3(BJ)": 14.6, "ωB97M-V in C-PCM": 19.2}, "energy_without_thermal_terms_by_ωB97M-V_kJ_per_mol": -45.7, "centre": "Si2", "centre's_charge": 2.06, "centre's_neighbours": [{"atoms": "Si2–O5", "group": "O(Si), which leaves", "length_ang": 1.591, "bond_order": 0.78, "charge": -1.02, "hydrogen_bonds_accepted": 0}, {"atoms": "Si2–O1", "group": "OH", "length_ang": 1.602, "bond_order": 0.81, "charge": -0.92, "hydrogen_bonds_accepted": 1, "angle_from_the_leaving_atom": 116}, {"atoms": "Si2–F3", "group": "F", "length_ang": 1.602, "bond_order": 0.63, "charge": -0.58, "hydrogen_bonds_accepted": 0, "angle_from_the_leaving_atom": 107}, {"atoms": "Si2–F4", "group": "F", "length_ang": 1.599, "bond_order": 0.64, "charge": -0.58, "hydrogen_bonds_accepted": 0, "angle_from_the_leaving_atom": 111}]}, {"point": "saddle 1", "what": "Between the two ends of its descents, Si2–O7 forms.", "unstable_mode_per_cm": "97i", "that_mode_mostly_changes": ["Si2–O7"], "free_energy_at_25_C_kJ_per_mol": {"ωB97M-V": 32.2, "PBE0-D3(BJ)": 37.7, "r²SCAN-D4": 31.2, "LC-ωPBE-D3(BJ)": 35.3, "ωB97M-V in C-PCM": 36.2}, "energy_without_thermal_terms_by_ωB97M-V_kJ_per_mol": -25.6, "note": "By ωB97M-V, with the thermal terms, it lies under a neighbouring minimum, and so is no barrier from that side.", "centre": "Si2", "centre's_charge": 2.0, "centre's_neighbours": [{"atoms": "Si2–O5", "group": "O(Si), which leaves", "length_ang": 1.623, "bond_order": 0.73, "charge": -1.02, "hydrogen_bonds_accepted": 0}, {"atoms": "Si2–O1", "group": "OH", "length_ang": 1.629, "bond_order": 0.76, "charge": -0.9, "hydrogen_bonds_accepted": 1, "angle_from_the_leaving_atom": 121}, {"atoms": "Si2–F3", "group": "F", "length_ang": 1.648, "bond_order": 0.57, "charge": -0.62, "hydrogen_bonds_accepted": 0, "angle_from_the_leaving_atom": 98}, {"atoms": "Si2–F4", "group": "F", "length_ang": 1.613, "bond_order": 0.62, "charge": -0.58, "hydrogen_bonds_accepted": 0, "angle_from_the_leaving_atom": 117}, {"atoms": "Si2–O7", "group": "O(C)", "length_ang": 2.156, "bond_order": 0.25, "charge": -0.57, "hydrogen_bonds_accepted": 0, "angle_from_the_leaving_atom": 85}], "other_imaginary_modes_counted_as_real_per_cm": ["42i"]}, {"point": "intermediate 1", "what": "an adduct", "molecules": "Si₂C₂H₈O₄F₂ + 3 H₂O", "free_energy_at_25_C_kJ_per_mol": {"ωB97M-V": 35.0, "PBE0-D3(BJ)": 40.1, "r²SCAN-D4": 32.4, "LC-ωPBE-D3(BJ)": 37.7, "ωB97M-V in C-PCM": 41.6}, "energy_without_thermal_terms_by_ωB97M-V_kJ_per_mol": -33.2, "centre": "Si2", "centre's_charge": 1.97, "centre's_neighbours": [{"atoms": "Si2–O5", "group": "O(Si), which leaves", "length_ang": 1.65, "bond_order": 0.67, "charge": -1.02, "hydrogen_bonds_accepted": 1}, {"atoms": "Si2–O1", "group": "OH", "length_ang": 1.631, "bond_order": 0.78, "charge": -0.93, "hydrogen_bonds_accepted": 0, "angle_from_the_leaving_atom": 120}, {"atoms": "Si2–F3", "group": "F", "length_ang": 1.628, "bond_order": 0.6, "charge": -0.59, "hydrogen_bonds_accepted": 0, "angle_from_the_leaving_atom": 118}, {"atoms": "Si2–F4", "group": "F", "length_ang": 1.671, "bond_order": 0.54, "charge": -0.62, "hydrogen_bonds_accepted": 0, "angle_from_the_leaving_atom": 96}, {"atoms": "Si2–O10", "group": "O(C)", "length_ang": 1.964, "bond_order": 0.35, "charge": -0.57, "hydrogen_bonds_accepted": 0, "angle_from_the_leaving_atom": 87}]}, {"point": "saddle 2", "what": "Between the two ends of its descents, Si2–O5 breaks, H22 moves from O11 to O12 and H24 moves from O12 to O5.", "unstable_mode_per_cm": "112i", "that_mode_mostly_changes": ["Si2–O5"], "free_energy_at_25_C_kJ_per_mol": {"ωB97M-V": 72.8, "PBE0-D3(BJ)": 78.1, "r²SCAN-D4": 71.4, "LC-ωPBE-D3(BJ)": 78.5, "ωB97M-V in C-PCM": 75.9}, "energy_without_thermal_terms_by_ωB97M-V_kJ_per_mol": 17.2, "centre": "Si2", "centre's_charge": 2.02, "centre's_neighbours": [{"atoms": "Si2–O5", "group": "OH(Si), which leaves", "length_ang": 2.316, "bond_order": 0.21, "charge": -0.88, "hydrogen_bonds_accepted": 0}, {"atoms": "Si2–O1", "group": "OH", "length_ang": 1.613, "bond_order": 0.81, "charge": -0.89, "hydrogen_bonds_accepted": 0, "angle_from_the_leaving_atom": 83}, {"atoms": "Si2–F3", "group": "F", "length_ang": 1.599, "bond_order": 0.63, "charge": -0.56, "hydrogen_bonds_accepted": 0, "angle_from_the_leaving_atom": 79}, {"atoms": "Si2–F4", "group": "F", "length_ang": 1.596, "bond_order": 0.64, "charge": -0.57, "hydrogen_bonds_accepted": 0, "angle_from_the_leaving_atom": 81}, {"atoms": "Si2–O7", "group": "O(C)", "length_ang": 1.689, "bond_order": 0.61, "charge": -0.69, "hydrogen_bonds_accepted": 0, "angle_from_the_leaving_atom": 174}]}, {"point": "the products' complex", "molecules": "SiC₂H₆O₄F₂ + SiH₄O + 2 H₂O", "free_energy_at_25_C_kJ_per_mol": {"ωB97M-V": 42.2, "PBE0-D3(BJ)": 44.8, "r²SCAN-D4": 37.8, "LC-ωPBE-D3(BJ)": 42.3, "ωB97M-V in C-PCM": 50.4}, "energy_without_thermal_terms_by_ωB97M-V_kJ_per_mol": -23.0, "centre": "Si2", "centre's_charge": 1.98, "centre's_neighbours": [{"atoms": "Si2–O5", "group": "OH(Si), which leaves", "length_ang": 3.91, "bond_order": 0, "charge": -0.94, "hydrogen_bonds_accepted": 0}, {"atoms": "Si2–O1", "group": "OH", "length_ang": 1.66, "bond_order": 0.7, "charge": -0.87, "hydrogen_bonds_accepted": 1}, {"atoms": "Si2–F3", "group": "F", "length_ang": 1.627, "bond_order": 0.6, "charge": -0.59, "hydrogen_bonds_accepted": 0}, {"atoms": "Si2–F4", "group": "F", "length_ang": 1.68, "bond_order": 0.54, "charge": -0.63, "hydrogen_bonds_accepted": 0}, {"atoms": "Si2–O7", "group": "O(C)", "length_ang": 1.871, "bond_order": 0.41, "charge": -0.58, "hydrogen_bonds_accepted": 0}, {"atoms": "Si2–O11", "group": "OH", "length_ang": 1.656, "bond_order": 0.71, "charge": -0.88, "hydrogen_bonds_accepted": 1}]}], "barrier": {"at_25_C_kJ_per_mol": {"ωB97M-V": 72.8, "PBE0-D3(BJ)": 78.1, "r²SCAN-D4": 71.4, "LC-ωPBE-D3(BJ)": 78.5, "ωB97M-V in C-PCM": 75.9}, "range_over_the_methods_kJ_per_mol": 7.1, "that_range_as_percent_of_ωB97M-V's_barrier": 10, "by_ωB97M-V_it_runs": "from the separate reactants to saddle 2", "its_parts_by_ωB97M-V_kJ_per_mol": {"energy_in_a_vacuum": 8.9, "the_continuum": 8.3, "zero_point_energy": 3.2, "thermal_enthalpy": 0.9, "minus_T_times_entropy": 51.6}, "the_same_rise_by_the_structures'_B3LYP-D4_kJ_per_mol": 78.4}, "rates": [{"celsius": 25, "barrier_by_ωB97M-V_kJ_per_mol": 72.8, "log10_of_the_rate_per_second_with_1_mol_per_L_of_etchant": {"ωB97M-V": 0.0, "PBE0-D3(BJ)": -0.9, "r²SCAN-D4": 0.3, "LC-ωPBE-D3(BJ)": -1.0, "ωB97M-V in C-PCM": -0.5}, "log10_of_the_dilute_rate_constant_from_the_separate_reactants_by_ωB97M-V_L_per_mol_s": 0.0}, {"celsius": 80, "barrier_by_ωB97M-V_kJ_per_mol": 82.6, "log10_of_the_rate_per_second_with_1_mol_per_L_of_etchant": {"ωB97M-V": 0.6, "PBE0-D3(BJ)": -0.1, "r²SCAN-D4": 0.8, "LC-ωPBE-D3(BJ)": -0.2, "ωB97M-V in C-PCM": 0.2}}], "another_path": {"mechanism": "associative: the centre takes a new group, and the bond breaks afterwards", "points": ["the reactants' complex", "saddle 1", "intermediate 1", {"point": "saddle 3", "what": "Between the two ends of its descents, H22 moves from O11 to O5.", "unstable_mode_per_cm": "616i", "that_mode_mostly_changes": ["O5–H22", "O11–H22"], "free_energy_at_25_C_kJ_per_mol": {"ωB97M-V": 73.5, "PBE0-D3(BJ)": 72.1, "r²SCAN-D4": 64.2, "LC-ωPBE-D3(BJ)": 70.3, "ωB97M-V in C-PCM": 86.8}, "energy_without_thermal_terms_by_ωB97M-V_kJ_per_mol": 13.2, "centre": "Si2", "centre's_charge": 1.97, "centre's_neighbours": [{"atoms": "Si2–O5", "group": "O(Si), which leaves", "length_ang": 1.84, "bond_order": 0.45, "charge": -0.92, "hydrogen_bonds_accepted": 1}, {"atoms": "Si2–O1", "group": "OH", "length_ang": 1.633, "bond_order": 0.79, "charge": -0.93, "hydrogen_bonds_accepted": 0, "angle_from_the_leaving_atom": 94}, {"atoms": "Si2–F3", "group": "F", "length_ang": 1.673, "bond_order": 0.54, "charge": -0.63, "hydrogen_bonds_accepted": 0, "angle_from_the_leaving_atom": 173}, {"atoms": "Si2–F4", "group": "F", "length_ang": 1.642, "bond_order": 0.58, "charge": -0.58, "hydrogen_bonds_accepted": 0, "angle_from_the_leaving_atom": 86}, {"atoms": "Si2–O7", "group": "O(C)", "length_ang": 1.704, "bond_order": 0.58, "charge": -0.67, "hydrogen_bonds_accepted": 0, "angle_from_the_leaving_atom": 87}], "other_changing_bonds": [{"atoms": "O5–H22", "length_ang": 1.222, "bond_order": 0.4}, {"atoms": "O11–H22", "length_ang": 1.198, "bond_order": 0.43}]}, {"point": "intermediate 2", "what": "an adduct", "molecules": "Si₂C₂H₈O₄F₂ + 3 H₂O", "free_energy_at_25_C_kJ_per_mol": {"ωB97M-V": 61.2, "PBE0-D3(BJ)": 63.4, "r²SCAN-D4": 57.5, "LC-ωPBE-D3(BJ)": 60.0, "ωB97M-V in C-PCM": 68.1}, "energy_without_thermal_terms_by_ωB97M-V_kJ_per_mol": 0.9, "centre": "Si2", "centre's_charge": 1.98, "centre's_neighbours": [{"atoms": "Si2–O5", "group": "OH(Si), which leaves", "length_ang": 1.844, "bond_order": 0.43, "charge": -0.87, "hydrogen_bonds_accepted": 0}, {"atoms": "Si2–O1", "group": "OH", "length_ang": 1.648, "bond_order": 0.74, "charge": -0.89, "hydrogen_bonds_accepted": 0, "angle_from_the_leaving_atom": 86}, {"atoms": "Si2–F3", "group": "F", "length_ang": 1.625, "bond_order": 0.61, "charge": -0.59, "hydrogen_bonds_accepted": 0, "angle_from_the_leaving_atom": 88}, {"atoms": "Si2–F4", "group": "F", "length_ang": 1.674, "bond_order": 0.55, "charge": -0.63, "hydrogen_bonds_accepted": 0, "angle_from_the_leaving_atom": 180}, {"atoms": "Si2–O10", "group": "O(C)", "length_ang": 1.7, "bond_order": 0.59, "charge": -0.67, "hydrogen_bonds_accepted": 0, "angle_from_the_leaving_atom": 89}]}, {"point": "saddle 4", "what": "Between the two ends of its descents, Si2–O5 breaks.", "unstable_mode_per_cm": "158i", "that_mode_mostly_changes": ["Si2–O5"], "free_energy_at_25_C_kJ_per_mol": {"ωB97M-V": 74.0, "PBE0-D3(BJ)": 78.4, "r²SCAN-D4": 72.3, "LC-ωPBE-D3(BJ)": 78.2, "ωB97M-V in C-PCM": 78.4}, "energy_without_thermal_terms_by_ωB97M-V_kJ_per_mol": 9.0, "centre": "Si2", "centre's_charge": 2.01, "centre's_neighbours": [{"atoms": "Si2–O5", "group": "OH(Si), which leaves", "length_ang": 2.228, "bond_order": 0.23, "charge": -0.87, "hydrogen_bonds_accepted": 0}, {"atoms": "Si2–O1", "group": "OH", "length_ang": 1.602, "bond_order": 0.84, "charge": -0.92, "hydrogen_bonds_accepted": 0, "angle_from_the_leaving_atom": 87}, {"atoms": "Si2–F3", "group": "F", "length_ang": 1.63, "bond_order": 0.59, "charge": -0.61, "hydrogen_bonds_accepted": 0, "angle_from_the_leaving_atom": 173}, {"atoms": "Si2–F4", "group": "F", "length_ang": 1.61, "bond_order": 0.62, "charge": -0.57, "hydrogen_bonds_accepted": 0, "angle_from_the_leaving_atom": 79}, {"atoms": "Si2–O7", "group": "O(C)", "length_ang": 1.66, "bond_order": 0.64, "charge": -0.68, "hydrogen_bonds_accepted": 0, "angle_from_the_leaving_atom": 81}]}, "the products' complex"], "barrier_at_25_C_kJ_per_mol": {"ωB97M-V": 74.0, "PBE0-D3(BJ)": 78.4, "r²SCAN-D4": 72.3, "LC-ωPBE-D3(BJ)": 78.2, "ωB97M-V in C-PCM": 86.8}}, "other_minima": [{"point": "intermediate 3", "what": "an adduct", "molecules": "Si₂H₆O₃F₂ + C₂H₄O₂ + 2 H₂O", "free_energy_at_25_C_kJ_per_mol": {"ωB97M-V": 25.2, "PBE0-D3(BJ)": 25.6, "r²SCAN-D4": 21.0, "LC-ωPBE-D3(BJ)": 25.5, "ωB97M-V in C-PCM": 29.6}, "energy_without_thermal_terms_by_ωB97M-V_kJ_per_mol": -42.0, "centre": "Si2", "centre's_charge": 1.98, "centre's_neighbours": [{"atoms": "Si2–O5", "group": "O(Si), which leaves", "length_ang": 1.644, "bond_order": 0.7, "charge": -1.03, "hydrogen_bonds_accepted": 0}, {"atoms": "Si2–O1", "group": "OH", "length_ang": 1.673, "bond_order": 0.69, "charge": -0.87, "hydrogen_bonds_accepted": 1, "angle_from_the_leaving_atom": 121}, {"atoms": "Si2–F3", "group": "F", "length_ang": 1.69, "bond_order": 0.53, "charge": -0.63, "hydrogen_bonds_accepted": 0, "angle_from_the_leaving_atom": 95}, {"atoms": "Si2–F4", "group": "F", "length_ang": 1.631, "bond_order": 0.6, "charge": -0.6, "hydrogen_bonds_accepted": 0, "angle_from_the_leaving_atom": 116}, {"atoms": "Si2–O11", "group": "OH₂", "length_ang": 1.847, "bond_order": 0.43, "charge": -0.72, "hydrogen_bonds_accepted": 0, "angle_from_the_leaving_atom": 91}]}], "net_reaction": {"about": "That bond's reaction with the neutral reagent, between separate molecules in the continuum with no explicit water, each at 1 mol/L but for water, which is pure. Against eight measured equilibria, ωB97M-V's net reactions are 28 kJ/mol (109%) too favourable for the four in which HF replaces a borate's OH, and 6 (47%) off on average for the rest.", "smiles": "CC(=O)O + O[Si](F)(F)O[SiH3] >> CC(=O)O[Si](O)(F)F + O[SiH3]", "free_energy_at_25_C_kJ_per_mol": {"ωB97M-V": 34.5, "PBE0-D3(BJ)": 36.5, "r²SCAN-D4": 34.0, "LC-ωPBE-D3(BJ)": 38.0, "CCSD(T)": 35.8, "ωB97M-V in C-PCM": 35.4}, "energy_without_thermal_terms_by_ωB97M-V_kJ_per_mol": 35.3}, "other_saddles_or_held_points": {"about": "These are the structures' own B3LYP-D4 energies, with no thermal terms, above the reactants' complex. None is on the paths above.", "list": [{"between": ["the reactants' complex", "intermediate 3"], "is_a_saddle": true, "energy_kJ_per_mol": 25.7, "changing_bonds_ang": ["Si–O 2.27"]}, {"between": ["intermediate 3", "an adduct"], "is_a_saddle": true, "energy_kJ_per_mol": 46.5, "changing_bonds_ang": ["Si–O 2.38"]}, {"between": ["an adduct", "an adduct"], "is_a_saddle": true, "energy_kJ_per_mol": 54.6, "changing_bonds_ang": ["O–H 1.20", "O–H 1.22"]}, {"between": ["the products' complex", "an adduct"], "is_a_saddle": true, "energy_kJ_per_mol": 73.2, "changing_bonds_ang": ["Si–O 3.08"]}]}, "starts_in_the_search": 8361, "series": ["Si–OSiH₃, with OH or F on the centre, in which what changes is the number of F groups on the centre", "Si(OH)F₂–OSiH₃ with each etchant"], "structures_ang": {"the separate cluster": ["O -1.799 0.250 1.042", "Si -0.204 0.268 1.256", "F 0.288 1.692 1.790", "F 0.234 -0.749 2.408", "O 0.548 -0.094 -0.092", "Si 0.784 -0.392 -1.704", "H -2.414 0.453 1.764", "H -0.520 -0.711 -2.328", "H 1.712 -1.537 -1.819", "H 1.371 0.819 -2.318"], "the reactants' complex": ["O 0.119 -1.385 -1.753", "Si 1.293 -0.296 -1.809", "F 2.165 -0.506 -3.137", "F 2.335 -0.611 -0.638", "O 0.838 1.228 -1.773", "Si 0.018 2.570 -1.258", "O -0.082 0.509 1.134", "C 0.778 0.139 1.933", "C 1.714 1.083 2.626", "O 0.974 -1.132 2.228", "O -2.645 -0.307 0.591", "O -0.335 -2.755 0.644", "O -2.344 -0.756 -2.050", "H -0.164 -2.378 -0.247", "H 0.020 3.519 -2.396", "H 0.725 3.172 -0.109", "H -1.373 2.216 -0.910", "H 0.415 -1.745 1.643", "H 1.868 0.780 3.671", "H 2.691 1.030 2.116", "H 1.336 2.110 2.569", "H -1.707 -0.111 0.820", "H -2.478 0.077 -2.528", "H -2.839 -1.150 1.027", "H 0.085 -3.629 0.638", "H -0.853 -1.117 -1.935", "H -2.553 -0.554 -1.098"], "saddle 1": ["O 0.471 -1.422 -0.981", "Si 1.538 -0.236 -0.650", "F 2.682 -0.588 -1.784", "F 2.527 -0.443 0.606", "O 1.244 1.294 -1.103", "Si 0.060 2.443 -1.183", "O 0.087 0.144 0.899", "C 0.096 0.756 1.982", "C 1.298 1.437 2.555", "O -0.985 0.819 2.708", "O -2.986 -0.417 1.691", "O 0.904 -3.138 -2.978", "O -2.265 -1.411 -0.709", "H 0.692 -2.034 -1.738", "H 0.468 3.417 -2.220", "H -0.070 3.131 0.122", "H -1.232 1.818 -1.551", "H -1.776 0.319 2.269", "H 1.002 2.183 3.301", "H 1.920 0.671 3.044", "H 1.898 1.896 1.760", "H -3.717 0.197 1.523", "H -2.743 -0.792 0.799", "H 1.755 -3.598 -2.899", "H 0.949 -2.693 -3.840", "H -1.280 -1.420 -0.779", "H -2.537 -2.332 -0.844"], "intermediate 1": ["O 1.836 1.621 0.262", "Si 0.555 1.611 -0.747", "F 0.766 1.420 -2.349", "F 0.499 3.273 -0.909", "O -0.969 1.461 -0.132", "Si -2.307 2.442 -0.084", "O 0.239 -2.500 -0.898", "C -0.073 -1.266 -1.132", "C -1.332 -1.039 -1.899", "O 0.659 -0.350 -0.693", "O 2.274 -2.782 0.605", "O 1.966 -0.507 2.025", "O -0.761 -0.314 2.158", "H 2.007 0.818 0.806", "H -2.086 3.581 0.838", "H -2.618 2.944 -1.442", "H -3.421 1.605 0.415", "H 1.095 -2.593 -0.311", "H -2.136 -0.853 -1.169", "H -1.247 -0.154 -2.541", "H -1.588 -1.928 -2.487", "H 3.106 -2.742 0.106", "H 2.266 -1.970 1.177", "H 2.387 -0.353 2.885", "H 0.988 -0.477 2.187", "H -1.183 -1.167 1.973", "H -0.921 0.221 1.355"], "saddle 2": ["O 0.344 -0.401 1.238", "Si -0.781 0.581 0.628", "F -1.186 1.916 1.410", "F -0.932 0.728 -0.954", "O 1.050 1.932 0.196", "Si 1.397 3.396 0.914", "O -2.186 -0.273 1.012", "C -2.572 -1.500 0.658", "C -3.869 -1.912 1.280", "O -1.917 -2.201 -0.100", "O 2.626 -1.568 -0.999", "O 2.518 1.021 -1.728", "O 0.177 -2.295 -1.939", "H 1.269 -0.115 1.188", "H 2.744 3.820 0.466", "H 1.377 3.222 2.384", "H 0.396 4.415 0.521", "H -0.534 -2.191 -1.272", "H -4.651 -1.190 0.996", "H -3.771 -1.872 2.376", "H -4.149 -2.922 0.960", "H 2.645 0.062 -1.491", "H 3.278 -2.113 -1.465", "H 1.639 1.610 -0.567", "H 3.407 1.409 -1.731", "H 1.744 -1.878 -1.328", "H -0.062 -1.683 -2.652"], "the products' complex": ["O 1.648 -0.205 1.608", "Si 0.731 -1.553 1.296", "F -0.408 -1.988 2.374", "F 1.850 -2.610 1.969", "O 1.548 2.119 0.232", "Si 1.576 1.945 -1.411", "O -0.527 -0.403 0.524", "C -1.270 0.509 0.986", "C -1.310 0.890 2.427", "O -2.056 1.139 0.194", "O 0.724 -2.306 -0.179", "O -0.472 -1.678 -2.566", "O -2.049 0.443 -2.205", "H 2.501 -0.374 2.036", "H 1.828 0.531 -1.780", "H 0.283 2.381 -1.995", "H 2.650 2.804 -1.969", "H -2.012 0.812 -0.819", "H -0.300 0.889 2.854", "H -1.788 1.869 2.548", "H -1.904 0.130 2.960", "H 1.593 1.295 0.776", "H 1.313 -3.073 -0.245", "H -0.974 -2.463 -2.831", "H -1.459 -0.351 -2.355", "H -1.658 1.161 -2.729", "H -0.060 -1.913 -1.700"], "saddle 3": ["O -1.832 -1.167 -1.238", "Si -0.569 -1.573 -0.286", "F -0.338 -3.041 -1.055", "F -0.795 -2.362 1.136", "O -0.665 -0.025 0.703", "Si -1.320 0.169 2.236", "O 0.960 -1.040 -0.817", "C 2.156 -0.875 -0.283", "C 2.431 -1.561 1.022", "O 2.985 -0.186 -0.872", "O -0.214 2.010 -0.524", "O -2.983 1.315 -1.139", "O 1.618 1.721 -2.305", "H -2.262 -0.285 -1.118", "H -1.421 1.634 2.433", "H -2.662 -0.448 2.301", "H -0.427 -0.417 3.258", "H 2.174 0.992 -1.935", "H 3.481 -1.439 1.307", "H 1.788 -1.122 1.802", "H 2.180 -2.630 0.948", "H -0.390 1.001 0.097", "H 0.083 2.724 0.066", "H -2.182 1.845 -0.975", "H -3.556 1.489 -0.376", "H 1.257 1.374 -3.136", "H 0.504 1.895 -1.249"], "intermediate 2": ["O -1.711 1.771 2.103", "Si -0.312 2.100 1.297", "F -0.170 3.385 0.313", "F 0.374 2.929 2.578", "O -1.068 1.175 -0.108", "Si -2.582 0.418 -0.178", "O 0.279 -0.927 1.558", "C 1.184 -0.202 1.163", "C 2.503 -0.692 0.652", "O 1.071 1.120 1.161", "O 0.392 0.927 -2.058", "O 0.801 -1.659 -2.387", "O -0.453 -2.878 -0.294", "H -1.774 2.100 3.012", "H -2.600 -0.194 -1.525", "H -2.705 -0.623 0.857", "H -3.652 1.429 -0.064", "H 0.558 -0.054 -2.210", "H 2.627 -0.359 -0.389", "H 2.559 -1.785 0.708", "H 3.314 -0.237 1.241", "H -0.434 1.075 -0.996", "H -0.025 1.263 -2.867", "H 1.746 -1.860 -2.309", "H 0.372 -2.141 -1.634", "H -0.113 -3.762 -0.090", "H -0.181 -2.317 0.465"], "saddle 4": ["O -1.706 -0.907 -1.539", "Si -0.604 -1.675 -0.665", "F -0.428 -3.006 -1.589", "F -1.036 -2.452 0.678", "O -0.735 0.013 0.785", "Si -1.668 0.060 2.172", "O 0.963 -1.136 -0.772", "C 2.046 -1.044 0.005", "C 2.076 -1.884 1.244", "O 2.950 -0.300 -0.339", "O 2.079 1.830 -1.911", "O -0.035 2.282 -0.311", "O -2.543 1.587 -1.210", "H -2.023 0.024 -1.357", "H -1.760 1.476 2.598", "H -3.015 -0.477 1.879", "H -1.019 -0.752 3.224", "H -2.815 1.964 -2.061", "H 3.048 -1.791 1.741", "H 1.279 -1.552 1.926", "H 1.879 -2.937 0.989", "H -0.412 0.891 0.409", "H 1.803 1.538 -2.794", "H 0.187 3.018 0.281", "H 0.744 2.165 -0.922", "H -1.699 2.038 -0.980", "H 2.446 1.025 -1.479"], "intermediate 3": ["O 0.084 -0.502 -2.387", "Si 1.112 -1.412 -1.431", "F 0.847 -2.800 -2.359", "F 2.716 -1.511 -1.703", "O 0.577 -2.078 -0.026", "Si -0.075 -3.514 0.461", "O -0.557 1.686 0.095", "C -1.565 1.907 -0.585", "C -2.649 2.846 -0.163", "O -1.768 1.317 -1.742", "O 1.482 0.178 -0.567", "O 0.685 1.949 2.599", "O 2.638 0.232 1.745", "H 2.005 0.120 0.305", "H -0.360 -3.389 1.909", "H -1.336 -3.791 -0.269", "H 0.879 -4.628 0.241", "H -1.038 0.662 -1.965", "H -2.882 3.540 -0.985", "H -3.560 2.261 0.043", "H -2.352 3.398 0.735", "H 0.685 0.751 -0.355", "H 1.957 0.812 2.175", "H 0.114 1.947 1.801", "H -0.338 -1.006 -3.101", "H 2.587 -0.616 2.212", "H 0.114 1.639 3.318"]}, "run_times": ["search by a learned potential (OrbMol-v2) plus a model of solvation (27 atoms): 639 s on 32 vCPUs (AMD EPYC).", "convergence of saddles, with the descents to their ends, by B3LYP-D4 in C-PCM water, in PySCF, 8 runs (27 atoms): 373 to 946 s each on 8 vCPUs (AMD EPYC, Intel Xeon).", "relaxation of the lowest candidates by B3LYP-D4 in C-PCM water, in PySCF, 7 runs (27 atoms): 194 to 571 s each on 8 vCPUs (AMD EPYC, Intel Xeon).", "vibrations by B3LYP-D4 in C-PCM water, in PySCF, 12 runs (17 to 27 atoms): 131 to 1,451 s each on 16 vCPUs (AMD EPYC, Intel Xeon).", "def2-TZVPD single points in PySCF, in four functionals in SMD water, and in ωB97M-V also in C-PCM and a vacuum, 13 runs (27 atoms): 489 to 673 s each on 8 vCPUs (AMD EPYC, Intel Xeon).", "search by a learned potential (OrbMol-v2) plus a model of solvation, 3 runs (6 to 10 atoms): 18 to 237 s each on 4 vCPUs (AMD EPYC, Intel Xeon).", "relaxation of the lowest candidates by B3LYP-D4 in C-PCM water, in PySCF, 5 runs (6 to 17 atoms): 17 to 294 s each on 4 vCPUs (AMD EPYC).", "vibrations by B3LYP-D4 in C-PCM water, in PySCF, 4 runs (6 to 12 atoms): 21 to 238 s each on 4 vCPUs (AMD EPYC, Intel Xeon).", "search by a learned potential (OrbMol-v2) plus a model of solvation, 3 runs (12 to 17 atoms): 69 to 685 s each on 16 vCPUs (AMD EPYC, Intel Xeon).", "def2-TZVPD single points in PySCF, in four functionals in SMD water, and in ωB97M-V also in C-PCM and a vacuum, 5 runs (6 to 17 atoms): 39 to 196 s each on 4 vCPUs (AMD EPYC, Intel Xeon)."]}